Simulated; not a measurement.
{"formula": "UGeH", "space_group": "Cmcm", "property": "magnetic ground state among collinear orders", "method": {"name": "r²SCAN", "program": "dft", "known_error": "On compounds of Ce, Yb and the actinides in our tests, it told rightly whether a magnet has a net moment or is an antiferromagnet in 29 of 41, and gave moments to 30 of 43 that have no magnetic order. Its competing phases and elements may have used any of our builds. Put on one zero, their energies agreed within 0.13 meV per atom in nine of ten, but about one magnetic run in fifty ended in another state."}, "notes": ["The moments are spins alone, and a site's is that within a sphere whose radius is about 0.4 of its atom's shortest bond.", "The values with spin–orbit coupling rest on a further run, with no atom moved and the spins started along c. All the others leave it out. A small change in an actinide's spin doesn't show that the coupling matters little.", "The polarisation is averaged over about 0.1 eV.", "A partly filled 5f shell has several states in r²SCAN, and a calculation can end in one that is up to 0.1 eV per atom above the lowest, with another gap and another ranking of the magnetic orders. In our tests, r²SCAN's volumes for metals with moments on uranium ran from 4% too small to 7% too large.", "The moments on uranium are the spins alone, without the orbital moment, which opposes the spin and is usually as large or larger. The real moments on uranium, and their order, may be quite different, and in many such metals they vanish.", "DFT can miss strong correlation in the 5f bands of uranium, so the real states at the Fermi level may be quite different.", "r²SCAN can give a metal moments that are too large, or that the real one lacks, and can choose the wrong order."], "caution": "Some of these results are doubtful; see the notes after them.", "structure": {"cell": {"a": 4.117, "b": 11.717, "c": 4.007}, "sites": [["U", "4c", 0, 0.1523, 0.25], ["Ge", "4c", 0, 0.4345, 0.25], ["H", "4c", 0, 0.7467, 0.25]], "relaxed_in": "r²SCAN", "starting_structure": "a calculated one from the Alexandria database"}, "values": {"magnetic_order": "ferromagnetic", "kind_of_order_is_decided_in_this_method": false, "net_moment_μB_per_formula_unit": 2.95, "magnetisation_T": 0.71, "site_moments_μB": {"U": 2.12, "H": 0.04}, "spin_polarisation_at_fermi_level_percent": 50, "with_spin_orbit": {"sizes_of_spin_moments_μB": {"U": 1.95}, "net_spin_moment_μB_per_formula_unit": 2.78}, "without_it_on_the_same_k_points": {"sizes_of_spin_moments_μB": {"U": 2.1}, "net_spin_moment_μB_per_formula_unit": 2.92}, "list_of_orders": [{"order": "parallel spins", "energy_meV_per_magnetic_atom": 0}, {"order": "spins opposed in none of the U–U pairs at 3.67 Å, all at 4.09 Å and all at 6.21 Å", "energy_meV_per_magnetic_atom": 0.3}, {"order": "spins opposed in 1/4 of the U–U pairs at 3.67 Å, 1/4 at 4.09 Å and half at 6.21 Å", "energy_meV_per_magnetic_atom": 32}, {"order": "spins opposed in half of the U–U pairs at 3.67 Å, all at 4.09 Å and half at 6.21 Å", "energy_meV_per_magnetic_atom": 53}, {"order": "spins opposed in all of the U–U pairs at 3.67 Å, none at 4.09 Å and all at 6.21 Å", "energy_meV_per_magnetic_atom": 87}]}, "ground_state": {"method": "r²SCAN", "program": "dft", "energy_above_hull_meV_per_atom": 0}, "notes_on_the_results": {"notes": ["By their coarse meshes of k-points, the list's energies can be several meV off.", "The magnetic order is undecided, since the lowest states are too close to rank with confidence. One of them has opposed spins and no net moment, and the values are for another.", "This is the lowest state found from 11 collinear starts. The list's distances and energies, per U, are from rougher runs with fewer k-points, on the structure relaxed from parallel spins. With the two compared states relaxed and with the full k-points, the best other state lies 0.1 meV per U higher. The list leaves out further states, from +60 up.", "Spin–orbit coupling takes the ground state's density of states at the Fermi level from 0.40 to 0.49 per eV per atom."]}}